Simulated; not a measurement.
{"formula": "TaMnFeGe", "space_group": "F-43m", "property": "dielectric response", "method": {"name": "r²SCAN perturbation theory, at 0 K", "program": "dft", "known_error": "In our tests against measurements, in r²SCAN, electronic permittivities over 5, in transition metals' compounds, were typically 16% too high (12 crystals), and static ones over 40 were from 6 to 130% too high, the largest worst (8, mostly measured at room temperature)."}, "notes": ["In our tests on crystals that have gaps under 1.5 eV and no Pb or Bi, the electronic permittivity was up to 40% off.", "The indices and the reflectance, at normal incidence, hold well below the gap and above the vibrations, and the polarisability is by Clausius and Mossotti's relation.", "The listed frequencies are harmonic, at Γ and transverse, with each degenerate set given once. Stability away from Γ wasn't calculated.", "The static permittivity is for a cell that keeps its shape, so it leaves out any part from a piezoelectric strain.", "The values leave out spin–orbit coupling.", "The remaining notes are on the crystal's structure and ground state.", "r²SCAN puts the magnetic metals Cr, Fe and Co too low in energy beside many of their compounds, so one that has been made can seem unstable, most of all where that element is among its competing phases.", "In an intermetallic compound, boride, carbide or silicide of a transition metal, the gap in r²SCAN can be too wide as well as too narrow."], "caution": "Some of these results are doubtful; see the notes after them.", "values": {"static_permittivity": 61.5, "electronic_permittivity": 27.9, "ionic_permittivity": 33.6, "refractive_index": 5.28, "principal_refractive_indices": [5.278, 5.278, 5.278], "birefringence": 0.0, "reflectance_below_the_gap": 0.464, "electronic_polarisability_Å3_per_formula_unit": 10.9, "static_permittivity_tensor": [[61.5, 0, 0], [0, 61.5, 0], [0, 0, 61.5]], "electronic_permittivity_tensor": [[27.9, 0, 0], [0, 27.9, 0], [0, 0, 27.9]], "born_charges_e": [{"site": "Ta", "mean": 7.37}, {"site": "Mn", "mean": -6.32}, {"site": "Fe", "mean": -5.53}, {"site": "Ge", "mean": 4.49}], "infrared_active_frequencies_cm-1": [193, 235, 314], "permittivity_that_each_adds": [4.23, 29.0, 0.39], "other_optical_frequencies_cm-1": [], "highest_polar_longitudinal_frequency_cm-1": 348}, "structure": {"cell": {"a": 5.872}, "sites": [["Ta", "4a", 0, 0, 0], ["Mn", "4c", 0.25, 0.25, 0.25], ["Fe", "4d", 0.75, 0.75, 0.75], ["Ge", "4b", 0.5, 0.5, 0.5]], "relaxed_in": "r²SCAN", "starting_structure": "a calculated one from the Open Quantum Materials Database"}, "ground_state": {"method": "r²SCAN", "program": "dft", "energy_above_hull_meV_per_atom": 171, "magnetic_order": "none"}, "notes_on_the_results": {"notes": ["The k-mesh may be coarse for the vibrations. It wasn't refined further, since a small error in their forces would change the static permittivity by under 4%.", "The least direct gap is only 0.76 eV in r²SCAN, whose gaps are usually too narrow, so the electronic permittivity and the figures that grow with it may be too large. In our tests r²SCAN's ε∞ was 7% above measurement in GaAs, but 29% in Cu₂O, whose band edge has d states.", "Of the 33.6 that the ions add to the mean permittivity, 29.0 comes from the vibration at 235 cm⁻¹ (kinetic energy 37% Ge, 36% Fe and 23% Mn) and 4.23 from that at 193 cm⁻¹ (46% Ta and 43% Ge). The polar vibrations' mean frequency, weighted by what each adds and taken over inverse squares, is 229 cm⁻¹.", "The lowest optical vibration's kinetic energy is 46% Ta and 43% Ge, and the highest one's 57% Mn and 43% Fe."]}, "run_times": {"this_property": ["r²SCAN DFPT Γ-point phonons, permittivity and Born charges with their ground state (4 atoms, 9×9×9 k-mesh, further k-points of its own for the field's response): 66 s on 4 vCPUs (Intel Xeon)."]}}